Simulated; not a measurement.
{"formula": "CaFe5O7", "space_group": "Cmcm", "property": "surface energy and band edges", "of": {"face": "(0 0 1)", "terminations": ["O, with Fe at 0.41 Å beneath it as cut", "Fe, with O at 0.17 Å beneath it as cut"]}, "method": {"name": "r²SCAN+U (U = 2.5 eV on Fe) on a slab, with HSE06 for the band edges that are marked so", "program": "dft", "known_error": "Magnets with a gap are untested, and on ten faces of other crystals ionisation energies were on average 0.8 eV too low in r²SCAN and 0.4 eV off in HSE06, and up to 1.7 and 1.1 too low. No slab in those tests had a U."}, "notes": ["Those differ slightly, which adds to the error of any difference between the runs, and can by itself fail a check.", "The slab was started in the crystal's magnetic order, and no other was tried at the face.", "The band edges are the crystal's own, and leave out the face's states in the gap, which either side may hold.", "The moments are sizes, for each element's outermost atoms, however deep those lie. Each is within a sphere whose radius is about 0.4 of its atom's shortest bond, so a change in that bond at the face changes the value by that alone.", "The cut breaks 19.6 Fe–O (1.89 to 2.24 Å) bonds per nm², besides 6.5 Ca–O (3.05 Å) and 6.5 Fe–O (2.57 Å) contacts, for the two new faces together.", "The slab's two sides differ, so its energy and stress are their means, and any pair of numbers is in the order of the terminations.", "The slab is bare and stoichiometric. A learned potential (PET-OMat) chose its cut and starting positions, from which r²SCAN+U relaxed it, with its middle held. A reconstruction may have been missed.", "The remaining notes are on the crystal's structure and ground state.", "In our tests on oxides, the gap in r²SCAN with a U missed measured ones by 0.5 eV on average, and was about as often too wide as too narrow.", "r²SCAN+U can choose the wrong magnetic order, or give one to a crystal that really has none."], "caution": "Some of these results are doubtful; see the notes after them.", "structure": {"cell": {"a": 3.066, "b": 9.988, "c": 18.232}, "sites": [["Ca", "4c", 0, 0.2266, 0.25], ["Fe", "4a", 0, 0, 0], ["Fe", "8f", 0, 0.2677, 0.5756], ["Fe", "8f", 0, 0.4743, 0.1561], ["O", "4c", 0, 0.5584, 0.25], ["O", "8f", 0, 0.0977, 0.0983], ["O", "8f", 0, 0.1723, 0.6654], ["O", "8f", 0, 0.3519, 0.0319]], "relaxed_in": "r²SCAN+U (U = 2.5 eV on Fe)", "starting_structure": "a calculated one from the Materials Project", "slab": {"atoms": 104, "thickness_A": 36.5, "surface_cell": {"a": 5.22, "b": 6.13, "gamma": 73.1}}}, "values": {"mean_surface_energy_J_per_m2": 1.22, "ionisation_energy_eV": [5.05, 5.28], "electron_affinity_eV": [3.86, 4.09], "ionisation_energy_hse06_eV": [5.2, 5.41], "electron_affinity_hse06_eV": [3.53, 3.74], "empty_surface_states_below_conduction_bottom_eV": 0.17, "mean_tensile_surface_stress_averaged_over_directions_N_per_m": -0.9, "outer_atoms_move_out_from_slab_middle_A": [{"O": -0.11}, {"Fe": -0.19}], "moment_within_spheres_of_topmost_atoms_μB": [{"Fe": 3.79}, {"Fe": 3.17}], "their_moment_within_spheres_in_the_crystal_μB": [{"Fe": 3.83}, {"Fe": 3.29}]}, "ground_state": {"method": "r²SCAN+U", "program": "dft", "energy_above_hull_meV_per_atom": 25, "magnetic_order": "antiferromagnetic"}, "notes_on_the_results": {"notes": ["In HSE06 the crystal and the slab may have their open shells in different states, so its band edges are less sure.", "In the slab's middle, the orbitals that have a U started from the crystal's own filling. Near its faces they went on from a thinner slab's, which had started from that too. The free atoms were slightly shaken. Some or all of the outer Fe ions ended in another filling than the crystal's. The outer ions' other fillings weren't searched, and one may lie lower.", "The remaining notes are on the crystal's structure and ground state.", "Another structure of this formula, one from the Materials Project in space group P2_1/m, lies 17 meV per atom below the crystal.", "The lowest calculated mixture of competing phases rests on the fitted energy of Fe, with which that metal's compounds are usually off by 0.1 eV for each of its atoms, and seldom by over 0.3. Alloys and other metal-rich compounds of Fe are left out in r²SCAN+U, and one of them might lower the mixture.", "In its magnetic order, a distortion shifts atoms by up to 0.01 Å, which is averaged out in the structure that is given."]}, "run_times": {"this_property": ["The learned potential PET-OMat, first guess at the structure, which DFT may not use (52 atoms): 9 s on 4 vCPUs (AMD EPYC).", "The learned potential PET-OMat, screening and relaxations of candidate slabs, 5 runs: from 9 s (at most 96 atoms) to 7.2 min (at most 196 atoms, 7 faces) on 16 vCPUs, summing to 12 min.", "r²SCAN+U relaxation in a fixed cell, 8 runs (spin-polarised): from 1.9 min (52 atoms, 12 k-points, cell with vacuum, 6 steps) to 23 min (156 atoms, 4 k-points, cell with vacuum, 10 steps) on 16 vCPUs (AMD EPYC), summing to 62 min.", "r²SCAN+U relaxation in a fixed cell (260 atoms, 3 k-points, spin-polarised, cell with vacuum, 6 steps): 13 min on 32 vCPUs (AMD EPYC).", "r²SCAN+U single point, 13 runs (spin-polarised): from 25 s (52 atoms, 6 k-points, cell with vacuum) to 16 min (260 atoms, 6 k-points, cell with vacuum) on 16 vCPUs (AMD EPYC), summing to 54 min.", "r²SCAN+U single point with band energies (260 atoms, 6 k-points, bands at 11 k-points, spin-polarised, cell with vacuum): 18 min on 32 vCPUs (AMD EPYC).", "r²SCAN+U single point with band energies, 3 runs (spin-polarised): from 14 s (52 atoms, 12 k-points, bands at 1 k-point) to 16 min (156 atoms, 8 k-points, bands at 14 k-points, cell with vacuum) on 16 vCPUs (AMD EPYC), summing to 25 min.", "HSE06 single point with band energies (52 atoms, 12 k-points, bands at 2 k-points, spin-polarised): 94 s on 32 vCPUs (AMD EPYC).", "PBEsol+U single point, 2 runs (52 atoms, 9 k-points, spin-polarised): 23 to 34 s each on 4 vCPUs (AMD EPYC).", "PBEsol+U search for the lowest filling of the orbitals (52 atoms, 9 k-points, spin-polarised, light settings): 84 s on 16 vCPUs (AMD EPYC).", "HSE06 single point with band energies (52 atoms, 12 k-points, bands at 2 k-points, spin-polarised): 13 min on 32 vCPUs (AMD EPYC).", "HSE06 single point, with its SCF unconverged, 3 runs (spin-polarised, cell with vacuum): from 47 min (104 atoms, 3 k-points) to 2.9 h (156 atoms, 2 k-points) on 32 vCPUs (Intel Xeon), summing to 4.5 h.", "HSE06 single point, with its SCF unconverged (52 atoms, 6 k-points, spin-polarised, cell with vacuum): 12 min on 16 vCPUs (AMD EPYC).", "HSE06 single point (156 atoms, 2 k-points, spin-polarised, cell with vacuum): 17 h on 32 vCPUs (Intel Xeon).", "HSE06 single point (52 atoms, 6 k-points, spin-polarised, cell with vacuum): 1.9 h on 16 vCPUs (AMD EPYC).", "r²SCAN+U relaxation in a fixed cell, with its SCF unconverged, 2 runs (52 atoms, 12 k-points, spin-polarised, cell with vacuum): 18 to 25 min each on 16 vCPUs (AMD EPYC).", "r²SCAN+U relaxation in a fixed cell, with its SCF unconverged (52 atoms, 12 k-points, spin-polarised, cell with vacuum): 2.3 h on 32 vCPUs (AMD EPYC).", "Together these used 866 vCPU-hours.", "These runs were for 4 cuts of its faces together."]}}